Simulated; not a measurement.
{"formula": "Ca4NiO6", "space_group": "R-3c", "property": "point defect", "of": {"defect": "interstitial O"}, "method": {"name": "r²SCAN supercell at one k-point, searched from several starting structures in PBEsol, relaxed in VASP, given its energies by single points in our DFT code, corrected for its size, and set against HSE06's band edges", "program": "VASP 6.6.1 for the supercells' structures, with our DFT code for their energies, our DFT code for the band edges and the permittivity, and pydefect 0.10.1 for the correction", "known_error": "This sort of defect wasn't checked systematically, but donors' levels deeper than 0.1 eV were 0.4 eV from measured ones on average, and anion vacancies' 0.6 eV; formation energies were 0.5 eV off for Schottky and Frenkel pairs, nearly all in halides, and a like calculation of neutral oxygen vacancies was 0.8 eV off. All those tests but the oxygen vacancies' had VASP's energies for the supercells, and not our DFT code's. The cells weren't relaxed again in our DFT code, which would usually change the energies only slightly. A capture's relaxation and emission peak are more sensitive to that."}, "notes": ["Charges from +2 to −2 were calculated, in a supercell of 88 atoms whose images lie 11.1 Å apart. There, at one mean-value k-point, away from Γ, VASP relaxed 16 defect structures with PBEsol, and then, with r²SCAN, the best at each charge that the defect held. A relaxation stops, often at its first step in the second functional, once it is predicted to gain under 4 meV more in the first or 8 meV in the second, and that gain is counted. One that runs out of steps may have up to 50 meV left. The size correction (after Kumagai and Oba) uses a static permittivity of 15.2 to 16.2 by axis.", "The remaining notes are on the crystal's structure and ground state.", "The gap in r²SCAN is typically 20 to 30% too narrow, by our tests."], "caution": "Some of these results are doubtful; see the notes after them.", "values": {"host_band_gap_eV": 3.04, "stable_charges": [2, 1, 0], "further_charges_may_be_stable": true, "transition_levels": [{"charges": "+2/+1", "above_valence_band_eV": 0.02, "below_conduction_band_eV": 3.02}, {"charges": "+1/0", "above_valence_band_eV": 0.62, "below_conduction_band_eV": 2.42}], "formation_energy_with_fermi_level_at_valence_band_top_eV": {"+2": 1.1, "+1": 1.11, "0": 1.73}, "formation_energy_with_fermi_level_in_mid_gap_eV": 1.73, "growth_for_these_energies": {"chemical_potentials_from_elements_at_0_K_eV": {"O": -0.75}, "in_equilibrium_with": ["solid CaO from the Materials Project", "solid Ca₃Ni₂O₆ (structure by analogy)"]}, "unpaired_electrons": {"+2": 0, "+1": 1, "0": 0}, "capture_of_a_carrier": {"charge_before": 1, "captures": "electron", "zero_phonon_line_eV": 2.42, "relaxation_energy_eV": 1.18, "mean_phonon_energy_meV": null, "huang_rhys_factor": null, "classical_barrier_to_nonradiative_capture_eV": null, "emission_peak_if_radiative_eV": 1.24, "emission_width_at_300_K_eV": 0.64}}, "structure": {"cell": {"a": 9.093, "c": 11.075}, "sites": [["Ca", "6a", 0, 0, 0.25], ["Ca", "18e", 0.3714, 0, 0.25], ["Ni", "6b", 0, 0, 0], ["O", "36f", 0.0296, 0.1846, 0.4006]], "relaxed_in": "r²SCAN", "starting_structure": "a guess, made by putting other elements into another crystal's structure, and relaxing or resizing it with learned potentials"}, "ground_state": {"method": "r²SCAN", "program": "our DFT code", "energy_above_hull_meV_per_atom": 0, "magnetic_order": "none"}, "notes_on_the_results": {"notes": ["Aligned by the mean electrostatic potential, HSE06's valence-band top lies 0.81 eV below r²SCAN's, and its conduction-band bottom 0.51 eV above r²SCAN's, whose gap is 1.72 eV with the supercell's settings. Unless it is said below, a deep level stays put while those edges move, so its depth changes by that edge's shift.", "The formation energies and levels are from single points in our DFT code with r²SCAN, at the same k-point, on the structures that VASP relaxed: the perfect cell's and the defect's at charges of +2, +1, 0, −1 and −2. The elements' energies are our DFT code's too, as the chemical potentials are. The structures, the spins, the orbitals that decide which states count and the relaxation that follows a capture are VASP's. So are r²SCAN's own gap and band edges above, and the energy by which the perfect crystal traps a carrier, which therefore compares only roughly with the energies here.", "At a charge of −1, with one unpaired electron and 72% of the atoms' spin on one Ni, it has 1 O at 1.46 Å. At a charge of 0, it has 1 O at 1.47 Å. At a charge of +1, with one unpaired electron and 69% of the atoms' spin on two O, it has 1 O at 1.38 Å. At a charge of +2, it has 2 O at 1.42 to 1.53 Å.", "At a charge of −2 it or the atoms near it can rearrange, but the best such structure that was found misses being stable by 0.63 eV where it comes nearest: it has 3 Ca at 2.05 to 2.10 Å and 2 O at 2.26 to 2.35 Å.", "By these energies the crystal can't form from O₂ at 1000 K and 1 bar (−1.10 eV for O), so the growth that needs the least of that gas is taken, whether or not it is the best. From its element at 0 K, whatever else that would form, it costs 0.75 eV less.", "At a charge of +1 the defect can capture an electron from the conduction-band bottom, which frees 2.42 eV. The atoms then move, and give 1.18 eV to phonons, so the emission peaks at 1.24 eV. Of that relaxation, 0.26 eV is the correction for the cell's size, mostly for the ions' polarisation beyond it. The motion and its forces are only those within the cell. By the forces that set off that motion, the phonons' mean energy is 41 meV, and so the Huang–Rhys factor is 29. That makes the band 0.52 eV wide at half its height in the cold, and 0.64 eV at 300 K. The two states' parabolas cross 0.32 eV up, which is the classical barrier to capture without light. Any error in HSE06's gap passes into these energies. The atoms' path between the two charges isn't known, so the phonons' energy, the Huang–Rhys factor and the barrier can't be trusted. The electron is taken from its band's edge, though by this method it first traps itself in this crystal, by 0.56 eV, which would lower the zero-phonon line by as much. In our tests in GaN, this method's emission peaks were 0.15 to 0.9 eV too low.", "That near the valence-band top, and at so high a charge, (+2/+1) may not lie in the gap at all, given the error of the correction for the cell's size.", "At a charge of −1, but for the move of the conduction-band bottom to HSE06's, electrons are bound hardly more deeply than in the perfect crystal, if at all, and may lie on the host. So that charge isn't counted. Whether a charge more negative than 0 is stable isn't known, since that turns on an energy that this method can't give.", "These numbers aren't settled, and are only for information. With the Fermi level at the valence-band top, the formation energy came out at 4.27 eV at a charge of −1 and 7.94 eV at −2. Counted from the valence-band top, the runs put the level (0/−1) at 2.54 eV.", "The level (+2/+1) lies inside r²SCAN's own valence band, and would leave the gap if it moved with that edge to HSE06's. The level (+1/0) lies inside r²SCAN's own valence band, and would leave the gap if it moved with that edge to HSE06's. By this method, the last hole at a charge of +2 is bound hardly more deeply, if at all, than one that traps itself in the perfect crystal, which gains perhaps 0.27 eV with its self-interaction avoided. So it may belong or pass to the host, and that charge may not be stable. Each charge's spin was chosen at a k-point that splits degenerate levels, and in PBEsol unless another came close there, so a higher one may be the true one. Only its likeliest places were calculated, so a lower one may have been missed. Only the nearest neighbours are listed, so longer bonds may be left out. The host's Ni may turn high-spin beside a defect, which wasn't sought, so lower states may have been missed. In such a compound of Ni, HSE06's gap may be too wide as well as too narrow, and the levels' depths err with it. The edges' error also passes into the formation energies of charged states, and of those with a shallow or localised carrier."]}, "run_times": {"this_property": ["Our DFT code, r²SCAN single point (22 atoms, 32 k-points): 10 s on 4 vCPUs (Intel Xeon).", "Our DFT code, HSE06 single point (22 atoms, 32 k-points): 48 s on 16 vCPUs (Intel Xeon).", "Our DFT code, r²SCAN single point with band energies (22 atoms, 108 k-points, bands at 4 k-points): 24 s on 4 vCPUs (Intel Xeon).", "Our DFT code, r²SCAN DFPT Γ-point phonons, permittivity and Born charges with their ground state (22 atoms, 54 k-points, further k-points of its own for the field's response): 97 s on 16 vCPUs (Intel Xeon).", "pydefect, finite-size charge corrections, 16 runs: 2 to 3 s each on 4 vCPUs (AMD EPYC), summing to 37 s.", "Our DFT code, r²SCAN single point, 6 runs (1 k-point): from 44 s (89 atoms) to 1.9 min (89 atoms, spin-polarised, charged cell) on 4 vCPUs (Intel Xeon), summing to 7.4 min.", "Its runs, timed or not, include those on the perfect crystal, and any on an element, but not those behind its hull of competing phases."]}}